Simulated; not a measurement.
{"material": "amorphous Si₆₀H₂₁C₁₉ at 2.053 g/cm³", "family": "covalent amorphous films", "design": {"base": "Si", "second": "C", "second_percent": 19, "third": "H", "third_percent": 21, "fourth": null, "fourth_percent": 0, "packing": 89}, "nominal_atomic_percent": {"C": 19.0, "H": 21.0, "Si": 60.0}, "method": "One cell of this glass, which learned potentials quenched from the melt and DFT then relaxed. One cell's values scatter about the glass's. Springs hindered gas molecules from forming while it was hot, and where there is Si they also hinder any O from bonding to C or H. The density is an input. So fast a quench leaves far more dangling bonds than a real film has, and the composition may really crystallise or unmix. VASP then calculated the cells in r²SCAN+rVV10 at one k-point, without spin. A cell counts as relaxed if no force is over 0.15 eV/Å. A learned potential proposes how the ions follow a strain or a field, and directions in which it slides are pinned. That can leave one cell's modulus a fifth too high. The moduli are Voigt's averages, an upper bound. Neighbours are counted within 0.4 Å of the sum of their covalent radii but not across four-membered rings, and their means are over the atoms other than hydrogen. The mean bond length averages each kind of bond's median, and leaves out bonds to hydrogen. The formation energy is from the elements' crystals and molecules, whose runs had their own cutoff and k-meshes, with no correction. The electrons' responses are plain r²SCAN's. The spectrum is of independent electrons on a finer mesh, with the empty bands raised by HSE06's shift. The index is at 633 nm, from ε∞ in a finite field, with that spectrum's dispersion. A defect's absorption can pull a cell's index below √ε∞.", "check_against_measurements": {"summary": "Against measurements on deposited films, at their measured densities, this method's mean error, and its root-mean-square error in a change, were: Young's modulus 15% high and 31% (9 cases, and 4 with no value); index 31% high and 76% (10 cases, and 7 with no value); dielectric constant κ 4% low and 23% (13 cases, and 1 with no value). Over amorphous materials of all sorts, they were 1% high and 2% for 50 bond lengths, and 1% high and 13% for 53 coordination numbers. The index did no better than predicting no change. No formation energy or thermal conductivity was compared.", "properties": {"Young's modulus": {"bar": "missed, with an error in a change of 31%, against a bar of 22% and 143% for predicting no change", "least_change_taken_as_resolved": "37%"}, "dielectric constant κ": {"bar": "missed, with an error in a change of 23%, against a bar of 15% and 40% for predicting no change", "least_change_taken_as_resolved": "27%"}, "mean bond length": {"bar": "missed, with an error in a change of 2.7% among films, against a bar of 2% and 22% for predicting no change", "least_change_taken_as_resolved": "4%"}, "mean coordination number": {"bar": "missed, with an error in a change of 13% (15% among films), against a bar of 10% and 69% for predicting no change", "least_change_taken_as_resolved": "17%"}}, "failed": {"refractive index": "an error in a change of 76%, against a bar of 3.5% and 18% for predicting no change"}}, "atoms_in_the_cell": {"C": 22, "H": 24, "Si": 69}, "density_g_per_cm3": 2.053, "youngs_modulus_gpa": 94.056, "mean_coordination": 3.802, "mean_bond_length_angstrom": 2.184, "formation_energy_ev_per_atom": 0.228, "pressure_gpa": -0.412, "static_dielectric_constant": 12.334, "refractive_index": 3.488, "bulk_modulus_gpa": 60.142, "shear_modulus_gpa": 37.946, "electronic_dielectric_constant": 10.602, "hse06_gap_between_levels_at_gamma_ev": 1.01, "failures": [], "structure_from_the_learned_potential": {"cubic_cell_side_angstrom": 12.166, "positions_angstrom": {"C": [[5.997, 11.635, 7.842], [5.968, 10.47, 1.6], [9.261, 7.874, 10.946], [6.758, 11.901, 8.916], [10.285, 5.774, 2.135], [9.43, 9.127, 7.709], [7.023, 10.867, 2.377], [8.038, 1.031, 2.122], [9.602, 6.765, 10.235], [7.604, 10.338, 11.431], [9.236, 9.022, 3.41], [9.088, 5.017, 1.531], [7.562, 10.676, 5.5], [9.698, 11.671, 9.924], [10.28, 11.801, 3.654], [7.909, 11.909, 1.801], [10.732, 10.535, 10.01], [11.719, 4.221, 0.104], [6.988, 8.732, 7.979], [8.273, 9.38, 8.377], [9.554, 3.677, 10.293], [10.483, 10.327, 0.8]], "H": [[7.267, 11.721, 5.335], [6.597, 0.667, 9.48], [9.343, 2.853, 9.61], [9.245, 12.058, 3.844], [9.26, 3.936, 1.599], [10.726, 3.96, 0.477], [9.404, 8.425, 6.875], [10.422, 2.05, 5.402], [9.974, 0.202, 9.124], [9.884, 2.598, 7.662], [7.473, 1.475, 2.938], [9.015, 5.244, 0.461], [10.762, 11.724, 4.63], [9.592, 8.493, 4.301], [9.168, 3.382, 11.27], [9.621, 0.137, 10.832], [8.561, 10.712, 5.938], [6.621, 8.678, 3.84], [10.016, 6.786, 2.439], [10.726, 0.499, 3.155], [9.194, 5.177, 8.181], [8.739, 1.664, 1.586], [8.998, 8.253, 2.672], [11.697, 0.712, 0.509]], "Si": [[0.505, 2.976, 1.056], [11.38, 6.362, 9.645], [3.047, 3.949, 9.958], [6.405, 5.52, 9.462], [0.131, 11.652, 7.265], [4.63, 4.472, 8.252], [10.635, 9.168, 11.38], [3.1, 9.488, 0.485], [10.968, 9.904, 8.295], [4.6, 6.035, 4.523], [4.017, 10.601, 10.784], [10.564, 10.165, 2.77], [4.417, 0.466, 7.518], [5.967, 11.245, 12.023], [0.626, 9.954, 3.599], [7.514, 8.417, 11.401], [1.369, 1.577, 4.147], [4.031, 8.229, 3.918], [0.368, 11.045, 10.323], [3.256, 0.264, 9.527], [5.569, 5.476, 11.673], [3.85, 8.521, 9.663], [11.87, 5.904, 1.015], [4.921, 8.927, 1.811], [6.066, 2.476, 4.904], [1.039, 6.029, 3.09], [7.271, 5.208, 2.07], [2.778, 0.714, 2.402], [6.6, 4.802, 4.279], [6.09, 1.578, 11.752], [1.133, 11.661, 5.181], [6.374, 7.191, 0.946], [3.253, 5.441, 11.805], [4.645, 6.333, 6.828], [8.073, 10.805, 9.638], [0.184, 7.54, 11.389], [6.124, 7.943, 9.544], [5.933, 3.577, 0.913], [8.07, 6.059, 5.549], [1.034, 9.653, 8.198], [3.656, 4.055, 1.57], [3.465, 11.69, 5.613], [12.082, 11.418, 0.43], [2.446, 3.183, 5.513], [7.586, 9.802, 3.848], [2.617, 2.18, 0.656], [1.017, 0.719, 9.056], [3.944, 1.984, 10.911], [2.491, 7.619, 11.4], [1.656, 7.99, 4.23], [11.399, 4.153, 10.428], [11.961, 6.086, 7.293], [2.88, 4.701, 3.705], [8.804, 10.978, 0.491], [11.177, 5.026, 3.661], [4.371, 1.07, 4.052], [0.944, 3.093, 9.193], [6.314, 10.086, 6.803], [10.233, 5.277, 5.82], [1.73, 10.862, 1.787], [3.32, 8.128, 7.424], [11.855, 2.819, 3.124], [6.861, 7.023, 7.178], [4.525, 2.695, 6.688], [1.181, 7.842, 6.597], [10.634, 3.063, 6.468], [8.717, 5.219, 9.583], [4.31, 9.535, 5.824], [0.645, 3.84, 6.999]]}}, "structure_relaxed_by_dft": {"cubic_cell_side_angstrom": 12.166, "positions_angstrom": {"C": [[5.991, 11.627, 7.822], [5.985, 10.474, 1.588], [9.249, 7.86, 10.963], [6.78, 11.919, 8.881], [10.303, 5.79, 2.165], [9.393, 9.181, 7.65], [7.037, 10.879, 2.37], [8.064, 1.047, 2.14], [9.587, 6.763, 10.218], [7.597, 10.344, 11.416], [9.208, 8.977, 3.325], [9.112, 5.032, 1.548], [7.542, 10.625, 5.484], [9.715, 11.681, 9.968], [10.233, 11.749, 3.687], [7.934, 11.926, 1.801], [10.721, 10.521, 9.997], [11.803, 4.294, 0.128], [6.973, 8.714, 7.995], [8.267, 9.375, 8.386], [9.582, 3.691, 10.363], [10.498, 10.342, 0.767]], "H": [[7.235, 11.669, 5.297], [6.615, 0.696, 9.426], [9.397, 2.857, 9.678], [9.189, 11.991, 3.86], [9.288, 3.946, 1.617], [10.816, 3.996, 0.511], [9.365, 8.495, 6.798], [10.443, 2.045, 5.463], [10.027, 0.282, 9.244], [9.921, 2.592, 7.736], [7.502, 1.48, 2.967], [9.038, 5.254, 0.471], [10.689, 11.621, 4.677], [9.558, 8.38, 4.179], [9.204, 3.387, 11.344], [9.623, 0.084, 10.939], [8.545, 10.694, 5.924], [6.577, 8.677, 3.785], [10.027, 6.79, 2.515], [10.7, 0.464, 3.227], [9.182, 5.109, 8.197], [8.77, 1.695, 1.628], [8.938, 8.259, 2.54], [11.723, 0.7, 0.465]], "Si": [[0.614, 3.102, 1.134], [11.386, 6.378, 9.634], [3.033, 3.956, 9.954], [6.399, 5.498, 9.493], [0.051, 11.709, 7.227], [4.647, 4.453, 8.262], [10.626, 9.161, 11.358], [3.098, 9.484, 0.488], [10.921, 9.952, 8.248], [4.597, 6.031, 4.512], [4.027, 10.591, 10.769], [10.549, 10.148, 2.742], [4.404, 0.452, 7.517], [5.959, 11.267, 12.0], [0.612, 9.972, 3.593], [7.49, 8.405, 11.402], [1.357, 1.607, 4.114], [4.02, 8.227, 3.919], [0.374, 11.027, 10.28], [3.245, 0.258, 9.52], [5.534, 5.474, 11.68], [3.828, 8.517, 9.649], [11.899, 5.975, 1.054], [4.921, 8.924, 1.824], [5.973, 2.493, 4.875], [1.052, 6.031, 3.144], [7.289, 5.21, 2.093], [2.809, 0.713, 2.385], [6.593, 4.802, 4.283], [6.176, 1.614, 11.682], [1.119, 11.7, 5.168], [6.363, 7.176, 0.949], [3.228, 5.446, 11.804], [4.681, 6.289, 6.817], [8.075, 10.824, 9.63], [0.177, 7.556, 11.395], [6.098, 7.905, 9.535], [5.943, 3.595, 0.924], [8.088, 6.097, 5.512], [0.981, 9.688, 8.131], [3.664, 4.056, 1.578], [3.44, 11.667, 5.617], [12.104, 11.411, 0.402], [2.418, 3.183, 5.554], [7.577, 9.776, 3.821], [2.651, 2.172, 0.63], [1.012, 0.718, 9.023], [3.969, 1.992, 10.883], [2.478, 7.62, 11.388], [1.653, 8.024, 4.232], [11.438, 4.186, 10.456], [11.957, 6.098, 7.295], [2.885, 4.681, 3.721], [8.828, 11.055, 0.433], [11.212, 4.997, 3.681], [4.387, 1.028, 4.033], [0.938, 3.079, 9.227], [6.307, 10.067, 6.808], [10.221, 5.275, 5.828], [1.742, 10.861, 1.791], [3.36, 8.062, 7.401], [11.757, 2.751, 3.091], [6.878, 7.018, 7.148], [4.481, 2.672, 6.708], [1.212, 7.849, 6.613], [10.626, 3.079, 6.52], [8.711, 5.194, 9.607], [4.3, 9.523, 5.817], [0.636, 3.847, 7.032]]}}, "run_times": ["melt and quenches on learned NEPs in LAMMPS, and an anneal on PET-MAD-S 1.6, 6 runs (113 to 115 atoms): 4,752 to 6,613 s each on 4 vCPUs (AMD EPYC).", "r²SCAN+rVV10 relaxation in VASP, 5 runs (113 to 115 atoms): 471 to 776 s each on 16 vCPUs (AMD EPYC).", "r²SCAN response to a field in VASP, 3 runs (113 to 115 atoms): 1,076 to 2,312 s each on 16 vCPUs (AMD EPYC, Intel Xeon).", "r²SCAN+rVV10 force constants in VASP, 3 runs (113 to 115 atoms): 505 to 1,008 s each on 16 vCPUs (AMD EPYC, Intel Xeon).", "r²SCAN+rVV10 elastic constants in VASP, 5 runs (113 to 115 atoms): 740 to 1,545 s each on 16 vCPUs (AMD EPYC, Intel Xeon).", "HSE06 levels in VASP, 3 runs (113 to 115 atoms): 90 to 125 s each on 16 vCPUs (AMD EPYC).", "r²SCAN optical spectrum in VASP, 3 runs (113 to 115 atoms): 637 to 897 s each on 16 vCPUs (AMD EPYC)."]}